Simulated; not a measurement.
{"material": "amorphous B₄₄H₃₀Si₂₆ at 1.751 g/cm³", "family": "covalent amorphous films", "design": {"base": "B", "second": "Si", "second_percent": 26, "third": "H", "third_percent": 30, "fourth": null, "fourth_percent": 0, "packing": 82}, "nominal_atomic_percent": {"B": 44.0, "H": 30.0, "Si": 26.0}, "method": "One cell of this glass, which learned potentials quenched from the melt and DFT then relaxed. One cell's values scatter about the glass's. Springs hindered gas molecules from forming while it was hot, and where there is Si they also hinder any O from bonding to C or H. The density is an input. So fast a quench leaves far more dangling bonds than a real film has, and the composition may really crystallise or unmix. VASP then calculated the cells in r²SCAN+rVV10 at one k-point, without spin. A cell counts as relaxed if no force is over 0.15 eV/Å. A learned potential proposes how the ions follow a strain or a field, and directions in which it slides are pinned. That can leave one cell's modulus a fifth too high. The moduli are Voigt's averages, an upper bound. Neighbours are counted within 0.4 Å of the sum of their covalent radii but not across four-membered rings, and their means are over the atoms other than hydrogen. The mean bond length averages each kind of bond's median, and leaves out bonds to hydrogen. The formation energy is from the elements' crystals and molecules, whose runs had their own cutoff and k-meshes, with no correction. The electrons' responses are plain r²SCAN's. The spectrum is of independent electrons on a finer mesh, with the empty bands raised by HSE06's shift. The index is at 633 nm, from ε∞ in a finite field, with that spectrum's dispersion. A defect's absorption can pull a cell's index below √ε∞.", "check_against_measurements": {"summary": "Against measurements on deposited films, at their measured densities, this method's mean error, and its root-mean-square error in a change, were: Young's modulus 15% high and 31% (9 cases, and 4 with no value); index 31% high and 76% (10 cases, and 7 with no value); dielectric constant κ 4% low and 23% (13 cases, and 1 with no value). Over amorphous materials of all sorts, they were 1% high and 2% for 50 bond lengths, and 1% high and 13% for 53 coordination numbers. The index did no better than predicting no change. No formation energy or thermal conductivity was compared.", "properties": {"Young's modulus": {"bar": "missed, with an error in a change of 31%, against a bar of 22% and 143% for predicting no change", "least_change_taken_as_resolved": "37%"}, "dielectric constant κ": {"bar": "missed, with an error in a change of 23%, against a bar of 15% and 40% for predicting no change", "least_change_taken_as_resolved": "27%"}, "mean bond length": {"bar": "missed, with an error in a change of 2.7% among films, against a bar of 2% and 22% for predicting no change", "least_change_taken_as_resolved": "4%"}, "mean coordination number": {"bar": "missed, with an error in a change of 13% (15% among films), against a bar of 10% and 69% for predicting no change", "least_change_taken_as_resolved": "17%"}}, "failed": {"refractive index": "an error in a change of 76%, against a bar of 3.5% and 18% for predicting no change"}}, "atoms_in_the_cell": {"B": 56, "H": 38, "Si": 33}, "density_g_per_cm3": 1.751, "youngs_modulus_gpa": 67.255, "mean_coordination": 5.146, "mean_bond_length_angstrom": 1.954, "formation_energy_ev_per_atom": 0.101, "pressure_gpa": -1.95, "bulk_modulus_gpa": 40.563, "shear_modulus_gpa": 27.481, "failures": [], "structure_from_the_learned_potential": {"cubic_cell_side_angstrom": 11.42, "positions_angstrom": {"B": [[7.351, 4.213, 0.158], [2.645, 8.503, 4.25], [8.86, 0.116, 10.641], [7.45, 10.705, 11.307], [6.401, 3.97, 1.636], [7.208, 0.476, 10.013], [7.056, 9.189, 8.951], [9.881, 5.897, 0.514], [6.612, 5.409, 2.548], [9.131, 4.38, 0.055], [2.94, 10.196, 4.738], [8.478, 9.953, 8.294], [8.694, 8.828, 9.599], [2.236, 2.374, 9.956], [1.214, 9.364, 1.358], [6.354, 5.527, 0.817], [9.422, 4.306, 2.845], [1.27, 8.477, 2.913], [0.796, 10.253, 2.771], [2.47, 8.164, 1.485], [2.622, 1.214, 7.389], [8.919, 9.804, 11.052], [8.917, 6.912, 1.54], [3.842, 11.001, 3.407], [1.937, 0.909, 9.005], [9.645, 10.348, 9.548], [3.921, 10.671, 1.532], [1.354, 9.675, 4.301], [2.734, 9.732, 0.623], [3.452, 5.646, 4.613], [8.578, 0.191, 8.902], [1.73, 2.578, 6.619], [8.33, 5.873, 3.001], [7.318, 9.089, 10.682], [8.049, 5.969, 0.115], [7.668, 4.108, 2.936], [0.618, 2.092, 9.262], [2.089, 10.992, 1.751], [2.037, 4.007, 7.619], [0.89, 1.362, 7.645], [3.105, 3.547, 8.96], [4.263, 9.249, 4.189], [1.315, 3.728, 9.21], [3.793, 8.145, 2.849], [10.406, 4.465, 1.361], [3.338, 2.807, 7.34], [10.051, 5.863, 2.267], [7.25, 6.723, 1.693], [6.244, 10.359, 10.051], [7.018, 10.889, 8.568], [2.012, 11.19, 3.614], [4.069, 8.881, 1.289], [4.852, 9.683, 2.622], [8.432, 3.4, 1.451], [0.479, 3.081, 7.768], [3.467, 1.815, 8.821]], "H": [[10.614, 6.465, 11.183], [0.842, 4.623, 9.839], [0.126, 0.572, 7.187], [9.425, 3.907, 10.422], [10.816, 10.342, 9.331], [7.134, 10.853, 1.164], [3.904, 4.292, 9.441], [5.068, 10.357, 10.2], [8.546, 2.221, 1.403], [2.7, 9.906, 10.867], [3.125, 0.346, 6.782], [5.709, 5.714, 3.323], [9.628, 0.576, 2.461], [6.295, 11.29, 7.587], [11.082, 1.859, 9.928], [1.895, 11.234, 9.461], [8.853, 9.639, 7.202], [4.514, 1.378, 9.177], [9.21, 7.773, 9.416], [7.9, 6.521, 10.498], [9.484, 0.919, 11.252], [9.164, 8.066, 1.598], [3.067, 10.546, 5.848], [4.509, 0.079, 0.915], [0.312, 9.15, 0.615], [6.82, 8.246, 11.328], [6.746, 7.777, 1.885], [9.576, 9.474, 0.554], [4.277, 7.064, 2.909], [8.315, 6.378, 4.086], [2.109, 5.106, 7.177], [1.814, 0.641, 1.216], [6.993, 3.699, 10.566], [11.116, 10.683, 2.707], [4.809, 8.2, 0.532], [1.673, 0.855, 3.985], [6.677, 1.53, 10.127], [7.405, 3.536, 3.953]], "Si": [[0.824, 7.681, 7.364], [1.159, 4.454, 1.315], [10.212, 6.492, 6.65], [4.756, 1.47, 3.78], [6.037, 7.979, 7.733], [4.693, 6.375, 11.342], [7.907, 9.287, 4.644], [11.295, 7.02, 3.34], [6.789, 10.187, 2.797], [8.928, 1.195, 7.233], [6.369, 5.673, 8.003], [2.736, 4.317, 3.253], [2.175, 7.143, 9.364], [5.368, 6.093, 4.949], [1.176, 3.3, 4.781], [0.396, 5.575, 5.146], [4.487, 3.076, 2.02], [9.335, 1.036, 3.843], [0.023, 9.481, 5.805], [4.887, 2.581, 6.042], [4.454, 6.891, 9.081], [6.98, 0.729, 4.06], [9.512, 10.92, 5.626], [2.293, 6.986, 5.536], [2.615, 2.797, 0.467], [6.732, 1.168, 6.398], [2.306, 6.45, 0.326], [10.044, 3.211, 6.863], [5.772, 8.41, 5.391], [10.251, 3.148, 4.392], [8.517, 4.945, 7.289], [9.855, 7.998, 4.902], [6.488, 4.423, 6.025]]}}, "structure_relaxed_by_dft": {"cubic_cell_side_angstrom": 11.42, "positions_angstrom": {"B": [[7.274, 4.203, 0.206], [2.636, 8.522, 4.201], [8.901, 0.083, 10.615], [7.488, 10.694, 11.324], [6.324, 3.959, 1.696], [7.243, 0.438, 10.001], [7.067, 9.129, 9.002], [9.806, 5.882, 0.509], [6.543, 5.391, 2.606], [9.055, 4.295, 0.178], [2.924, 10.214, 4.754], [8.488, 9.863, 8.305], [8.707, 8.773, 9.639], [2.279, 2.347, 9.886], [1.211, 9.405, 1.347], [6.276, 5.527, 0.873], [9.373, 4.248, 2.757], [1.242, 8.545, 2.893], [0.792, 10.323, 2.755], [2.48, 8.216, 1.522], [2.762, 1.293, 7.273], [8.956, 9.78, 11.072], [8.834, 6.902, 1.562], [3.889, 11.01, 3.487], [2.095, 0.889, 8.873], [9.666, 10.286, 9.543], [3.906, 10.736, 1.607], [1.346, 9.699, 4.271], [2.751, 9.813, 0.65], [3.272, 5.719, 4.616], [8.604, 0.123, 8.872], [1.779, 2.628, 6.533], [8.269, 5.866, 3.006], [7.34, 9.061, 10.737], [7.965, 5.943, 0.176], [7.631, 4.107, 3.006], [0.693, 1.978, 9.149], [2.052, 11.037, 1.729], [1.99, 4.038, 7.592], [1.023, 1.318, 7.522], [3.081, 3.603, 8.923], [4.259, 9.243, 4.234], [1.286, 3.663, 9.165], [3.84, 8.183, 2.849], [10.466, 4.556, 1.362], [3.367, 2.935, 7.287], [10.043, 5.91, 2.239], [7.185, 6.733, 1.759], [6.269, 10.331, 10.083], [7.032, 10.822, 8.579], [2.047, 11.217, 3.592], [4.077, 8.943, 1.318], [4.852, 9.727, 2.664], [8.106, 3.316, 1.503], [0.503, 3.003, 7.69], [3.556, 1.904, 8.739]], "H": [[10.484, 6.448, 11.124], [0.774, 4.521, 9.826], [0.312, 0.495, 7.022], [9.358, 3.733, 10.584], [10.842, 10.267, 9.331], [7.2, 10.859, 1.192], [3.817, 4.409, 9.418], [5.09, 10.334, 10.249], [8.288, 2.146, 1.422], [2.747, 9.986, 10.892], [3.358, 0.498, 6.633], [5.583, 5.668, 3.36], [9.557, 0.502, 2.356], [6.293, 11.172, 7.552], [11.173, 1.643, 9.793], [2.129, 11.195, 9.285], [8.824, 9.502, 7.217], [4.633, 1.522, 9.071], [9.22, 7.711, 9.467], [7.807, 6.484, 10.55], [9.532, 0.904, 11.2], [9.07, 8.062, 1.634], [2.98, 10.506, 5.894], [4.498, 0.162, 1.005], [0.333, 9.174, 0.576], [6.848, 8.238, 11.415], [6.639, 7.767, 1.978], [9.631, 9.469, 0.571], [4.351, 7.108, 2.868], [8.288, 6.339, 4.11], [1.968, 5.159, 7.192], [1.774, 0.692, 1.19], [6.893, 3.689, 10.62], [11.118, 10.767, 2.718], [4.814, 8.329, 0.534], [1.709, 0.88, 3.985], [6.733, 1.508, 10.096], [7.393, 3.562, 4.055]], "Si": [[0.93, 7.934, 7.471], [1.154, 4.506, 1.27], [10.511, 6.524, 6.903], [4.762, 1.478, 3.778], [6.049, 7.886, 7.803], [4.645, 6.376, 11.308], [7.97, 9.176, 4.671], [11.271, 7.076, 3.306], [6.803, 10.163, 2.843], [8.928, 1.129, 7.2], [6.816, 5.654, 7.96], [2.692, 4.382, 3.195], [2.133, 7.426, 9.509], [5.214, 6.093, 4.936], [1.165, 3.307, 4.688], [0.373, 5.617, 5.137], [4.419, 3.104, 2.054], [9.333, 0.979, 3.742], [0.035, 9.513, 5.791], [4.894, 2.458, 6.003], [4.302, 7.191, 9.168], [6.984, 0.765, 4.001], [9.523, 10.915, 5.545], [2.2, 7.104, 5.571], [2.606, 2.798, 0.405], [6.742, 1.024, 6.366], [2.29, 6.508, 0.356], [10.081, 3.1, 6.74], [5.773, 8.363, 5.412], [10.256, 3.073, 4.257], [8.869, 4.956, 7.407], [9.906, 7.849, 5.054], [6.229, 4.408, 6.172]]}}, "run_times": ["melt and quenches on learned NEPs in LAMMPS, and an anneal on PET-MAD-S 1.6, 6 runs (127 to 130 atoms): 6,274 to 7,829 s each on 4 vCPUs (AMD EPYC).", "r²SCAN+rVV10 relaxation in VASP, 6 runs (127 to 130 atoms): 808 to 2,410 s each on 16 vCPUs (AMD EPYC, Intel Xeon).", "r²SCAN response to a field in VASP, 4 runs (127 atoms): 606 to 2,048 s each on 16 vCPUs (AMD EPYC, Intel Xeon).", "r²SCAN+rVV10 force constants in VASP, 4 runs (127 atoms): 514 to 1,010 s each on 16 vCPUs (AMD EPYC).", "r²SCAN+rVV10 elastic constants in VASP, 6 runs (127 to 130 atoms): 864 to 1,824 s each on 16 vCPUs (AMD EPYC, Intel Xeon).", "HSE06 levels in VASP, 4 runs (127 atoms): 51 to 87 s each on 16 vCPUs (AMD EPYC, Intel Xeon).", "r²SCAN optical spectrum in VASP, 4 runs (127 atoms): 216 to 454 s each on 16 vCPUs (AMD EPYC, Intel Xeon).", "r²SCAN response to a field in VASP (again, by damped steps, as the Born charges had missed their sum rule), 2 runs (127 atoms): 3,078 to 5,916 s each on 16 vCPUs (AMD EPYC)."]}